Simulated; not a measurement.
{"formula": "MnFe3Al4", "space_group": "P4/mmm", "property": "magnetic ground state among collinear orders", "method": {"name": "r²SCAN", "program": "dft", "known_error": "On metals of V to Ni other than oxides and halides in our tests, it told rightly whether a magnet has a net moment or is an antiferromagnet in 82 of 96, made strong magnets' net moments 14% too large on average, and gave moments to 13 of 22 that have no magnetic order. Its competing phases and elements may have used any of our builds. Put on one zero, their energies agreed within 0.13 meV per atom in nine of ten, but about one magnetic run in fifty ended in another state."}, "notes": ["The moments are spins alone, and a site's is that within a sphere whose radius is about 0.4 of its atom's shortest bond.", "A label such as Fe1 counts that element's sites, in the structure's order.", "Moments that are too large can reverse the polarisation's sign, as they do in iron.", "r²SCAN puts the magnetic metals Cr, Fe and Co too low in energy beside many of their compounds, so one that has been made can seem unstable, most of all where that element is among its competing phases.", "In our tests r²SCAN made most magnetic metals' net moments too large, a few by over half. A weak moment can be several times too large, and even a large one may not be real."], "caution": "Some of these results are doubtful; see the notes after them.", "values": {"magnetic_order": "ferrimagnetic", "kind_of_order_is_decided_in_this_method": true, "net_moment_μB_per_formula_unit": 0.52, "magnetisation_T": 0.058, "site_moments_μB": {"Mn": 2.98, "Fe1": 2.51, "Fe2": -2.53}, "spin_polarisation_at_fermi_level_percent": -14, "list_of_orders": [{"order": "the ground state's order (spins opposed in none of the Mn–Mn pairs at 2.65 Å, all of the Fe1–Fe2 pairs at 3.70 Å and all of the Fe2–Mn pairs at 3.74 Å)", "energy_meV_per_magnetic_atom": -84}, {"order": "spins opposed in none of the Mn–Mn pairs at 2.65 Å, all of the Fe1–Fe2 pairs at 3.70 Å and none of the Fe2–Mn pairs at 3.74 Å", "energy_meV_per_magnetic_atom": -51}, {"order": "Fe opposed to Mn (spins opposed in none of the Mn–Mn pairs at 2.65 Å, none of the Fe1–Fe2 pairs at 3.70 Å and all of the Fe2–Mn pairs at 3.74 Å)", "energy_meV_per_magnetic_atom": -32}, {"order": "parallel spins", "energy_meV_per_magnetic_atom": 0}, {"order": "spins opposed in all of the Mn–Mn pairs at 2.65 Å, none of the Fe1–Fe2 pairs at 3.70 Å and none of the Fe2–Mn pairs at 3.74 Å", "energy_meV_per_magnetic_atom": 57}]}, "structure": {"cell": {"a": 2.65, "c": 14.861}, "sites": [["Mn", "1a", 0, 0, 0], ["Fe", "1b", 0, 0, 0.5], ["Fe", "2g", 0, 0, 0.2514], ["Al", "2h", 0.5, 0.5, 0.1265], ["Al", "2h", 0.5, 0.5, 0.3753]], "relaxed_in": "r²SCAN", "starting_structure": "a calculated one from the Alexandria database"}, "ground_state": {"method": "r²SCAN", "program": "dft", "energy_above_hull_meV_per_atom": 13}, "notes_on_the_results": {"notes": ["By their coarse meshes of k-points, the list's energies can be several meV off.", "The polarisation is averaged over about 0.1 eV, and is negative since it favours the minority spin.", "The crystal's relaxation moved far from the starting structure.", "Spins are parallel out to 2.65 Å, and opposed in all of the Fe1–Fe2 pairs at 3.70 Å and in all of the Fe2–Mn pairs at 3.74 Å.", "This is the lowest state found from 33 collinear starts. The list's distances and energies, per Mn or Fe atom, are from rougher runs with fewer k-points, on one structure close to the final one. With the two compared states relaxed and with the full k-points, this state lies 78 meV per Mn or Fe atom below parallel spins. The list leaves out further states, from +86 up."]}}